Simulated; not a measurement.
{"material": "amorphous Si₀.₆Y₀.₄O₁.₈ on monolayer MoSe₂", "family": "amorphous insulators on monolayer channels", "design": {"channel": "MoSe2", "host": "Si", "guest": "Y", "share": 0.4, "nitrogen": 0}, "what": "one cell of amorphous Si₀.₆Y₀.₄O₁.₈", "formula": "Y16O72Si24", "method": "Quenched from the melt with the learned potential PET-MAD, which also gave the vibrations, and relaxed with its cell in r²SCAN (our DFT code). The gap with vibrations is from one snapshot, so its difference from the gap at rest is noisy. A gap is at Γ. It passes over one filled level for every 20 anions, and up to as many empty ones that are spread over fewer than ten atoms. The optical permittivity is from r²SCAN in VASP.", "check_against_measurements": {"summary": "This method failed its check, against 20 barriers for holes by photoemission on MoS₂ and WS₂ of one or more layers. A change of insulator was 1.31 eV off (root mean square), where 0.5 was allowed and predicting no change gives 1.28. The values were 1.0 eV off, and the worst, one each of TiO₂ and ZnO, 2.5 eV. Three changes of channel on silica were 0.95 eV off, against 0.57. Six conduction edges by internal photoemission were from 0.4 eV too low to 1.4 eV too high. These figures are from before hydrogen was tethered to the anions in the melt. The channel's gap, which the barrier for electrons subtracts, is unchecked, as are the density, the permittivity and the bonds.", "properties": {}}, "caveats": ["By our own rule, a cell is partly crystallised if its cations' strongest Bragg peak is over half a perfect crystal's. Glassy ones have 0.15 to 0.4 of it, and some lie between.", "The hybrid's gaps of these glasses can miss those of real films by about 2 eV either way. Silica's is 9.9 eV against a measured 8.9 (Afanas'ev and Stesmans, 2000)."], "quench_ps": 13.8, "partly_crystallised": false, "density_g_cm3": 3.471, "optical_permittivity_zz": 2.757, "gap_ev": {"r2scan": 5.158, "hse06": 6.253, "dielectric_dependent_pbe0": 8.108, "dielectric_dependent_pbe0_with_vibrations": 7.855}, "cations": {"Si": {"anions_around": 4.0, "median_bond_angstrom": 1.63}, "Y": {"anions_around": 7.062, "median_bond_angstrom": 2.324}}, "largest_force_left_ev_angstrom": 0.037, "structure_from_learned_potential": {"lattice_angstrom": [[11.619, 0.0, 0.0], [0.0, 11.619, 0.0], [0.0, 0.0, 11.619]], "sites_fractional": [["O", 0.6993, 0.4787, 0.726], ["O", 0.9937, 0.3631, 0.0157], ["O", 0.7014, 0.2004, 0.634], ["Y", 0.8625, 0.8347, 0.9389], ["Si", 0.5378, 0.9433, 0.993], ["O", 0.0346, 0.1579, 0.9175], ["O", 0.7347, 0.5299, 0.1268], ["Si", 0.0046, 0.4224, 0.8886], ["Si", 0.0965, 0.8126, 0.1208], ["O", 0.6929, 0.3145, 0.0217], ["Si", 0.2648, 0.0731, 0.6075], ["O", 0.8875, 0.3976, 0.816], ["O", 0.9343, 0.9774, 0.8205], ["Si", 0.6455, 0.4361, 0.0745], ["Si", 0.0692, 0.6808, 0.5455], ["Si", 0.5294, 0.9116, 0.7121], ["Y", 0.1139, 0.7206, 0.8217], ["O", 0.6227, 0.1602, 0.2241], ["Si", 0.811, 0.501, 0.4015], ["O", 0.642, 0.8366, 0.7473], ["O", 0.5731, 0.6309, 0.6101], ["O", 0.715, 0.4197, 0.3493], ["Y", 0.7221, 0.3028, 0.8015], ["Y", 0.0017, 0.0761, 0.3024], ["O", 0.3227, 0.048, 0.7339], ["O", 0.4385, 0.3106, 0.3916], ["O", 0.2438, 0.9584, 0.5319], ["Si", 0.7133, 0.6344, 0.219], ["O", 0.2323, 0.7879, 0.1099], ["O", 0.4046, 0.6094, 0.0428], ["O", 0.2021, 0.0579, 0.3314], ["O", 0.5763, 0.4212, 0.5353], ["O", 0.8092, 0.1529, 0.898], ["O", 0.6331, 0.0997, 0.4517], ["O", 0.6388, 0.8478, 0.9644], ["Y", 0.2775, 0.9927, 0.1438], ["Y", 0.4018, 0.6591, 0.6784], ["O", 0.2578, 0.8406, 0.831], ["O", 0.5416, 0.4, 0.1608], ["O", 0.3126, 0.8658, 0.3177], ["O", 0.5855, 0.0707, 0.0099], ["Si", 0.9269, 0.1147, 0.8379], ["O", 0.9424, 0.4466, 0.4008], ["O", 0.9922, 0.0814, 0.5075], ["O", 0.1723, 0.6548, 0.4527], ["O", 0.4199, 0.4926, 0.8301], ["Y", 0.1849, 0.4498, 0.6704], ["Si", 0.324, 0.9564, 0.8434], ["O", 0.886, 0.8794, 0.3071], ["O", 0.5924, 0.4987, 0.9611], ["Y", 0.5075, 0.2522, 0.5605], ["O", 0.0296, 0.5688, 0.6184], ["O", 0.0292, 0.785, 0.0009], ["O", 0.8174, 0.1118, 0.3013], ["O", 0.7543, 0.7573, 0.1615], ["Si", 0.4237, 0.3514, 0.8146], ["Si", 0.6495, 0.5179, 0.6021], ["O", 0.0987, 0.7876, 0.628], ["Si", 0.9923, 0.7943, 0.3421], ["O", 0.4309, 0.8411, 0.6537], ["O", 0.0861, 0.9488, 0.1563], ["Y", 0.531, 0.4619, 0.3446], ["O", 0.0118, 0.561, 0.8773], ["O", 0.5134, 0.6838, 0.8563], ["O", 0.3455, 0.5695, 0.3224], ["O", 0.2349, 0.6041, 0.749], ["O", 0.1773, 0.4308, 0.4244], ["O", 0.1158, 0.3633, 0.8264], ["O", 0.4483, 0.8945, 0.0857], ["O", 0.2896, 0.0366, 0.9507], ["Si", 0.2622, 0.5491, 0.4306], ["Si", 0.636, 0.7514, 0.8588], ["Si", 0.6876, 0.0723, 0.5834], ["Y", 0.7722, 0.1483, 0.0935], ["O", 0.7817, 0.9751, 0.5876], ["O", 0.7779, 0.5398, 0.5358], ["Si", 0.0424, 0.2339, 0.044], ["Y", 0.2276, 0.2085, 0.8747], ["O", 0.1776, 0.2273, 0.0615], ["Si", 0.0242, 0.1758, 0.6011], ["O", 0.8072, 0.6188, 0.3229], ["Si", 0.2214, 0.9338, 0.3953], ["O", 0.9583, 0.1734, 0.1337], ["O", 0.0869, 0.8868, 0.3906], ["O", 0.0431, 0.3098, 0.5568], ["Si", 0.476, 0.5691, 0.9358], ["Y", 0.4934, 0.2232, 0.0969], ["O", 0.3334, 0.1635, 0.5296], ["Si", 0.7798, 0.8855, 0.2118], ["O", 0.1468, 0.1343, 0.6608], ["O", 0.5371, 0.3015, 0.7557], ["O", 0.8184, 0.9561, 0.0977], ["O", 0.039, 0.7333, 0.2268], ["O", 0.3186, 0.3185, 0.7282], ["O", 0.5665, 0.0299, 0.6503], ["O", 0.6727, 0.9441, 0.2808], ["Y", 0.2824, 0.2299, 0.3439], ["O", 0.3964, 0.2872, 0.9359], ["O", 0.9618, 0.7248, 0.4605], ["O", 0.7512, 0.6817, 0.8773], ["Si", 0.6834, 0.0819, 0.3206], ["Y", 0.8643, 0.5788, 0.7431], ["Si", 0.0501, 0.3632, 0.4226], ["O", 0.9369, 0.1744, 0.7106], ["O", 0.3303, 0.5277, 0.5497], ["O", 0.3637, 0.1513, 0.1966], ["Y", 0.3911, 0.7186, 0.1937], ["O", 0.4718, 0.9414, 0.8527], ["O", 0.5787, 0.6409, 0.2553], ["O", 0.9249, 0.7632, 0.7661], ["O", 0.0767, 0.2574, 0.3391], ["Y", 0.9432, 0.905, 0.6396]]}, "structure_after_r2scan": {"lattice_angstrom": [[11.846, 0.168, 0.059], [0.168, 11.599, -0.086], [0.059, -0.086, 11.314]], "sites_fractional": [["O", 0.6982, 0.4843, 0.7317], ["O", 0.9977, 0.3684, 0.0214], ["O", 0.7066, 0.1962, 0.6483], ["Y", 0.8631, 0.8377, 0.9312], ["Si", 0.5334, 0.9424, 0.9951], ["O", 0.0368, 0.1598, 0.9187], ["O", 0.7283, 0.5336, 0.1243], ["Si", 0.0054, 0.4248, 0.8901], ["Si", 0.0982, 0.8159, 0.116], ["O", 0.6962, 0.3136, 0.0259], ["Si", 0.2646, 0.0744, 0.6072], ["O", 0.8886, 0.4009, 0.8202], ["O", 0.9416, 0.9797, 0.8139], ["Si", 0.6441, 0.4358, 0.078], ["Si", 0.0704, 0.6783, 0.542], ["Si", 0.532, 0.9078, 0.7091], ["Y", 0.1144, 0.7211, 0.8192], ["O", 0.6236, 0.1633, 0.2288], ["Si", 0.8092, 0.5003, 0.3982], ["O", 0.6426, 0.8303, 0.7442], ["O", 0.5618, 0.6192, 0.597], ["O", 0.7146, 0.4226, 0.344], ["Y", 0.7226, 0.3084, 0.8094], ["Y", 0.0007, 0.0794, 0.302], ["O", 0.3224, 0.0475, 0.7344], ["O", 0.4318, 0.3156, 0.3952], ["O", 0.2364, 0.9572, 0.5371], ["Si", 0.7079, 0.6381, 0.2218], ["O", 0.2315, 0.7892, 0.1022], ["O", 0.4105, 0.6104, 0.0426], ["O", 0.199, 0.0584, 0.3333], ["O", 0.5869, 0.4069, 0.5381], ["O", 0.8142, 0.1532, 0.9013], ["O", 0.6325, 0.1055, 0.4596], ["O", 0.6345, 0.8455, 0.9677], ["Y", 0.2753, 0.993, 0.1445], ["Y", 0.3965, 0.662, 0.6758], ["O", 0.2661, 0.8325, 0.8205], ["O", 0.5411, 0.4022, 0.1647], ["O", 0.3054, 0.8618, 0.3193], ["O", 0.5792, 0.0692, 0.0103], ["Si", 0.9314, 0.1171, 0.8382], ["O", 0.9409, 0.4479, 0.3952], ["O", 0.9963, 0.0847, 0.5089], ["O", 0.1698, 0.6527, 0.4434], ["O", 0.4193, 0.4919, 0.8287], ["Y", 0.1888, 0.4472, 0.6696], ["Si", 0.3245, 0.9503, 0.8403], ["O", 0.8856, 0.8798, 0.3064], ["O", 0.5922, 0.4896, 0.9571], ["Y", 0.5032, 0.2485, 0.5646], ["O", 0.0338, 0.5664, 0.6142], ["O", 0.029, 0.7912, 0.9948], ["O", 0.816, 0.1121, 0.3065], ["O", 0.7496, 0.7587, 0.1631], ["Si", 0.4233, 0.3495, 0.8182], ["Si", 0.6488, 0.5122, 0.6029], ["O", 0.1024, 0.7843, 0.6266], ["Si", 0.993, 0.797, 0.3399], ["O", 0.438, 0.8412, 0.6438], ["O", 0.0858, 0.9517, 0.1563], ["Y", 0.5284, 0.4646, 0.3532], ["O", 0.0132, 0.5631, 0.8753], ["O", 0.5205, 0.6789, 0.8526], ["O", 0.3442, 0.5661, 0.3144], ["O", 0.2357, 0.6009, 0.7493], ["O", 0.176, 0.4299, 0.4188], ["O", 0.1167, 0.3625, 0.8264], ["O", 0.4446, 0.8952, 0.0889], ["O", 0.2834, 0.0306, 0.9503], ["Si", 0.2606, 0.5458, 0.4234], ["Si", 0.6382, 0.7481, 0.8598], ["Si", 0.6896, 0.0717, 0.5916], ["Y", 0.7742, 0.1495, 0.0973], ["O", 0.7833, 0.9729, 0.585], ["O", 0.7763, 0.5364, 0.5377], ["Si", 0.0411, 0.2363, 0.0486], ["Y", 0.2286, 0.2077, 0.8774], ["O", 0.1735, 0.2235, 0.0701], ["Si", 0.0278, 0.1817, 0.6025], ["O", 0.8031, 0.6209, 0.3246], ["Si", 0.2146, 0.9338, 0.3972], ["O", 0.9536, 0.1781, 0.1359], ["O", 0.0825, 0.8897, 0.3932], ["O", 0.044, 0.3147, 0.5558], ["Si", 0.4806, 0.5669, 0.9324], ["Y", 0.4935, 0.2235, 0.1027], ["O", 0.3356, 0.1569, 0.5253], ["Si", 0.7792, 0.8859, 0.2128], ["O", 0.1507, 0.1441, 0.6615], ["O", 0.5389, 0.2992, 0.7631], ["O", 0.8169, 0.9551, 0.0958], ["O", 0.0426, 0.7352, 0.2222], ["O", 0.3247, 0.3157, 0.7255], ["O", 0.5702, 0.029, 0.657], ["O", 0.6746, 0.9474, 0.2859], ["Y", 0.2811, 0.2307, 0.3437], ["O", 0.3907, 0.2884, 0.9417], ["O", 0.963, 0.7279, 0.4607], ["O", 0.755, 0.682, 0.8781], ["Si", 0.6846, 0.085, 0.3261], ["Y", 0.8654, 0.5782, 0.7396], ["Si", 0.0498, 0.3664, 0.4185], ["O", 0.9404, 0.1834, 0.7126], ["O", 0.3286, 0.5265, 0.5444], ["O", 0.3646, 0.1481, 0.197], ["Y", 0.3895, 0.72, 0.195], ["O", 0.4697, 0.9366, 0.8522], ["O", 0.576, 0.6449, 0.2612], ["O", 0.9235, 0.7634, 0.7576], ["O", 0.0769, 0.258, 0.334], ["Y", 0.946, 0.9048, 0.6282]]}, "run_times": ["r²SCAN and HSE06 on the channel in our DFT code, 2 runs (3 to 12 atoms): 10 to 58 s each on 16 vCPUs (AMD EPYC).", "melt, quench and vibrations of the glass with PET-MAD, 6 runs (112 atoms): 1,840 to 2,457 s each on 4 vCPUs (AMD EPYC).", "r²SCAN relaxation of the glass in our DFT code, 6 runs (112 atoms): 93 to 392 s each on 16 vCPUs (AMD EPYC, Intel Xeon).", "levels of the glass in our DFT code, once with HSE06 and twice with dielectric-dependent PBE0, 6 runs (112 atoms): 180 to 493 s each on 16 vCPUs (AMD EPYC, Intel Xeon).", "melt and quench of the film with PET-MAD, 16 runs (138 atoms): 1,823 to 3,095 s each on 4 vCPUs (AMD EPYC).", "relaxation of the sheet on the film with PET-MAD and D3, 16 runs (174 atoms): 323 to 817 s each on 4 vCPUs (AMD EPYC, Intel Xeon).", "r²SCAN+rVV10 relaxation of the stack in our DFT code, 16 runs (174 atoms): 88 to 236 s each on 16 vCPUs (AMD EPYC, Intel Xeon)."]}